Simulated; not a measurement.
{"molecule": "NbCl4(NCO)", "what": "How tetrachloro(isocyanato)niobium ionises, takes up an electron and breaks into ions, in the gas", "formula": "CCl4NNbO", "ligands": {"NCO": "isocyanato"}, "about": "Each species is calculated as one molecule in vacuum, in its lowest form found. Molecules are chosen to fill series, and some have never been made.", "series": ["The ions of NbCl4X, in the gas", "Ions by the loss of Cl from NbCl4X, in the gas", "Ions by the loss of X from NbCl4X, in the gas"], "method": {"program": "PySCF 2.15.1, with density fitting. Our own code converges most of its orbitals, by direct minimisation, moves the atoms, and does some of its sums in a faster order.", "structures": "Relaxed in ωB97X-D3(BJ) and def2-TZVP (def2-SVP on C and H past 12 atoms), with core potentials beyond Kr, and with diffuse s and p functions for an anion. Differences of its forces gave the harmonic vibrations. Hirshfeld's charges and spins rest on spherical, spin-restricted Hartree–Fock atoms in their ground configurations, with fractional fillings.", "search": "A neutral's shapes, conformers and spins were searched with the learned potential OrbMol-v2, and then with DFT. Each ion was relaxed in its likely spins, first in def2-SVP, from the neutral's structure, from forms that the potential proposed and, with up to 8 atoms, from stretched and bent ones. It's the lowest form that any start reached, even if its bonds changed. Other isomers weren't searched for, and may lie lower.", "energies": "Differences of single points on those structures, with all electrons and scalar relativity (X2C), in x2c-TZVPPall with diffuse s, p and d functions (on H, x2c-TZVPall with a diffuse s). Each electronic state is the lowest found in ωB97X-D3(BJ), and the other methods start from it. Open shells are unrestricted, and so is a singlet where that was found to lower it. The main method is ωB97M-V, whose VV10 term is added after convergence, and B2GP-PLYP is a double hybrid. Each species has the spin that is lowest in ωB97M-V, unless all three other functionals put another lower. PBE0, and r²SCAN more so, tend to spread a hole or an extra electron too widely, which makes such ions too stable. An anion counts only if it holds its electron, in ωB97M-V and at its own structure, since the energy of one that doesn't depends on the basis.", "CCSD(T)": "On BHandHLYP's determinant of the same state, in x2c-QZVPPall with diffuse s to f functions (on H, x2c-TZVPPall with diffuse s and p). The empty orbitals are cut to the natural ones with fillings over about 10⁻⁴, and MP2 adds the rest. The valence is correlated, with the outer core of groups 1 to 12 and the filled d shell of groups 13 and 14. It isn't extrapolated to a complete basis.", "shared_terms": "Every method's value includes the same spin–orbit shift, from two-component X2C with Boettger's screening, in a split-valence basis, with 30% exact and 70% non-collinear Slater exchange, whose spin part is scaled where a transition metal's spin would otherwise change. In tests that scaling itself lowered a state by up to 0.14 eV (2% of an ionisation energy), and which states had it isn't recorded. The shift can also miss much of a degenerate level's lowering, which matters most in small radicals of heavy metals. Adiabatic values and thresholds are for 0 K, with the same unscaled zero-point energies. Vertical ones have none. An affinity is positive where the anion lies below the neutral.", "neutrals_whose_search_was_refined_in_PBE0-D3(BJ)_in_dft": ["NbCl4(NCO)", "NbCl4", "NCO"]}, "checks_against_measurements": ["On 24 measured vertical ionisation energies of transition metals' compounds (d⁰ and d¹⁰ halides and oxides, metallocenes and two carbonyls), ωB97M-V is off by a mean of 0.22 eV (2.3%), which passes the limit of 5% that was set beforehand, as do its trends. It had no case like this one, so this counts as unchecked.", "On 23 measured adiabatic ionisation energies of transition metals' compounds (small oxides, carbonyls, Cp compounds and three monofluorides), ωB97M-V is off by a mean of 0.22 eV (2.9%), which passes the limit of 5% that was set beforehand, as do its trends. It had no case like this one, so this counts as unchecked.", "On 36 measured adiabatic electron affinities of transition metals' compounds (mostly oxides and carbonyls, with only two halides), ωB97M-V is off by a mean of 0.20 eV (9.8%), which passes the limit of 12% that was set beforehand, as do its trends. It had no case like this one, so this counts as unchecked.", "On 14 measured vertical detachment energies (two thirds of them of metal halides' closed-shell anions), ωB97M-V is off by a mean of 0.13 eV (2.7%), but that is too few to judge. It gave no value for 1 more. Its mean signed error is -2.0%, and its largest is 0.22 eV. Its differences between related molecules are 17% off, and 5 of the 5 that are clearly not zero have the right sign. The other methods' mean errors are PBE0-D3(BJ) 11.1% on 14, r²SCAN-D4 15.0% on 14, B2GP-PLYP-D3(BJ) 5.4% on 14, CCSD(T) 1.2% on 14.", "On 16 measured thresholds of dissociative ionisation (of halomethanes, three hydrides and three carbonyls), ωB97M-V is off by a mean of 0.25 eV (2.1%), which passes the limit of 3% that was set beforehand, as do its trends. It had no case like this one, so this counts as unchecked.", "Vertical affinities and the other thresholds have no check of their own."], "check_of_the_search": "120 of these molecules, of up to 25 atoms, were drawn at random and calculated again from other starts, with twice the search. Of 63 main-group ones, 59 kept their ionisation energies and adiabatic affinity within 0.05 eV (about 0.5% of an ionisation energy), and in 1 a value changed by over 0.2 eV or only one search found the ion. Of 57 with a transition metal, 54 kept their ionisation energies and adiabatic affinity within 0.05 eV (about 0.5% of an ionisation energy), and in none a value changed by over 0.2 eV or only one search found the ion.", "check_in_a_second_code": "Psi4 1.11 repeated ωB97M-V's single points for 56 small molecules drawn at random, from its own first guess and with no search for the electronic state. Of 99 adiabatic ionisation energies and affinities, 88 agree within 0.02 eV (about 0.2% of an ionisation energy, or 1% of an affinity), and 9 differ by over 0.1 eV. In 8 of those Psi4's total energies are the higher, as they would be if it stopped in a higher state. The median difference is 0.3 meV. ", "doubts": ["Some of these results are doubtful; see the notes after them."], "ionisation": {"vertical_ionisation_energy": {"eV": {"ωB97M-V": 11.01, "PBE0-D3(BJ)": 10.71, "r²SCAN-D4": 10.39, "B2GP-PLYP-D3(BJ)": 11.07, "CCSD(T)": 11.01}, "agreement": "They agree on its sign, and span 0.68 eV (6% of ωB97M-V's).", "of_which_eV": {"spin–orbit": 0.0}}, "adiabatic_ionisation_energy": {"eV": {"ωB97M-V": 10.04, "PBE0-D3(BJ)": 9.91, "r²SCAN-D4": 9.9, "B2GP-PLYP-D3(BJ)": 10.03, "CCSD(T)": 10.09}, "agreement": "They agree on its sign, and span 0.19 eV (2% of ωB97M-V's).", "of_which_eV": {"zero-point": 0.0, "spin–orbit": 0.0}}, "the_ion's_relaxation_from_the_neutral's_structure_in_ωB97M-V_eV": -0.98, "the_orbital_that_is_emptied_in_ωB97M-V": {"percent_on": {"N 2p": 46, "Cl 3p": 25, "O 2p": 24}, "rms_radius_Å": 2.1, "without_that_electron_it_is_a": "doublet"}}, "attachment": {"vertical_electron_affinity": {"eV": {"ωB97M-V": 2.98, "PBE0-D3(BJ)": 2.78, "r²SCAN-D4": 2.51, "B2GP-PLYP-D3(BJ)": 2.67, "CCSD(T)": 2.82}, "agreement": "They agree on its sign, and span 0.47 eV (16% of ωB97M-V's).", "of_which_eV": {"spin–orbit": 0.03}}, "adiabatic_electron_affinity": {"eV": {"ωB97M-V": 3.41, "PBE0-D3(BJ)": 3.13, "r²SCAN-D4": 2.91, "B2GP-PLYP-D3(BJ)": 3.04, "CCSD(T)": 3.2}, "agreement": "They agree on its sign, and span 0.50 eV (15% of ωB97M-V's).", "of_which_eV": {"zero-point": 0.03, "spin–orbit": 0.02}}, "anion's_vertical_detachment_energy": {"eV": {"ωB97M-V": 3.68, "PBE0-D3(BJ)": 3.41, "r²SCAN-D4": 3.09, "B2GP-PLYP-D3(BJ)": 3.28, "CCSD(T)": 3.44}, "agreement": "They agree on its sign, and span 0.59 eV (16% of ωB97M-V's).", "of_which_eV": {"spin–orbit": 0.02}}, "the_ion's_relaxation_from_the_neutral's_structure_in_ωB97M-V_eV": -0.41, "the_extra_electron's_orbital_in_the_relaxed_anion_in_ωB97M-V": {"percent_on": {"Nb 4d": 66, "Cl 3p": 27, "beyond the free atoms' filled and partly filled shells": 7}, "rms_radius_Å": 1.6, "without_that_electron_it_is_a": "singlet"}}, "breaking": {"a_threshold_is": "The least energy that an electron has to bring, for two parts at rest in their lowest forms. An ion can appear later than that, since no barrier or rate of breaking is calculated, and attachment happens only at the molecule's resonances, which aren't calculated either. A negative threshold means that the step gives out energy. To break a bond into neutrals or an ion pair, an electron usually has to excite the molecule first, which can take several eV more than the energy given. Only the breaks that are listed were calculated, and another, such as one within a ligand or the loss of H2 or HX, may need less.", "breaks": [{"parts": [{"species": "NbCl3(NCO)", "name": "trichloro(isocyanato)niobium", "spins": {"NbCl3(NCO)": "doublet", "NbCl3(NCO)⁺": "singlet", "NbCl3(NCO)⁻": "triplet"}, "in_ωB97M-V_eV": {"adiabatic ionisation energy": 7.67, "adiabatic electron affinity": 2.7}}, {"species": "Cl", "name": "chlorine atom", "spins": {"Cl": "doublet", "Cl⁺": "triplet", "Cl⁻": "singlet"}, "in_ωB97M-V_eV": {"adiabatic ionisation energy": 12.99, "adiabatic electron affinity": 3.59}}], "thresholds": [{"bond dissociation energy at 0 K": "NbCl4(NCO) → NbCl3(NCO) + Cl", "eV": {"ωB97M-V": 2.84, "PBE0-D3(BJ)": 3.0, "r²SCAN-D4": 3.24, "B2GP-PLYP-D3(BJ)": 3.14, "CCSD(T)": 3.01}, "agreement": "They agree on its sign, and span 0.40 eV (14% of ωB97M-V's).", "of_which_eV": {"zero-point": -0.05, "spin–orbit": -0.04}}, {"dissociative ionisation": "e⁻ + NbCl4(NCO) → NbCl3(NCO)⁺ + Cl + 2 e⁻", "eV": {"ωB97M-V": 10.51, "PBE0-D3(BJ)": 10.54, "r²SCAN-D4": 10.61, "B2GP-PLYP-D3(BJ)": 10.52, "CCSD(T)": 10.5}, "agreement": "They agree on its sign, and span 0.11 eV (1% of ωB97M-V's).", "of_which_eV": {"zero-point": -0.02, "spin–orbit": -0.04}, "dissociation_energy_of_NbCl4(NCO)⁺_into_these_in_ωB97M-V_eV": 0.47}, {"dissociative ionisation": "e⁻ + NbCl4(NCO) → NbCl3(NCO) + Cl⁺ + 2 e⁻", "eV": {"ωB97M-V": 15.82, "PBE0-D3(BJ)": 15.97, "r²SCAN-D4": 16.27, "B2GP-PLYP-D3(BJ)": 16.02, "CCSD(T)": 15.92}, "agreement": "They agree on its sign, and span 0.45 eV (3% of ωB97M-V's).", "of_which_eV": {"zero-point": -0.05, "spin–orbit": -0.01}, "dissociation_energy_of_NbCl4(NCO)⁺_into_these_in_ωB97M-V_eV": 5.78}, {"dissociative attachment": "e⁻ + NbCl4(NCO) → NbCl3(NCO)⁻ + Cl", "eV": {"ωB97M-V": 0.13, "PBE0-D3(BJ)": 0.44, "r²SCAN-D4": 0.81, "B2GP-PLYP-D3(BJ)": 0.61, "CCSD(T)": 0.39}, "agreement": "They agree on its sign, and span 0.68 eV (523% of ωB97M-V's).", "of_which_eV": {"zero-point": -0.08, "spin–orbit": -0.04}, "dissociation_energy_of_NbCl4(NCO)⁻_into_these_in_ωB97M-V_eV": 3.54}, {"dissociative attachment": "e⁻ + NbCl4(NCO) → NbCl3(NCO) + Cl⁻", "eV": {"ωB97M-V": -0.75, "PBE0-D3(BJ)": -0.52, "r²SCAN-D4": -0.33, "B2GP-PLYP-D3(BJ)": -0.37, "CCSD(T)": -0.51}, "agreement": "They agree on its sign, and span 0.42 eV (56% of ωB97M-V's).", "of_which_eV": {"zero-point": -0.05, "spin–orbit": 0.0}, "dissociation_energy_of_NbCl4(NCO)⁻_into_these_in_ωB97M-V_eV": 2.66}, {"ion pair": "e⁻ + NbCl4(NCO) → NbCl3(NCO)⁺ + Cl⁻ + e⁻", "eV": {"ωB97M-V": 6.92, "PBE0-D3(BJ)": 7.02, "r²SCAN-D4": 7.04, "B2GP-PLYP-D3(BJ)": 7.01, "CCSD(T)": 6.98}, "agreement": "They agree on its sign, and span 0.12 eV (2% of ωB97M-V's).", "of_which_eV": {"zero-point": -0.02, "spin–orbit": 0.0}}]}, {"parts": [{"species": "NbCl4", "name": "niobium tetrachloride", "spins": {"NbCl4": "doublet", "NbCl4⁺": "singlet", "NbCl4⁻": "triplet"}, "in_ωB97M-V_eV": {"adiabatic ionisation energy": 7.92, "adiabatic electron affinity": 2.69}}, {"species": "NCO", "name": "the neutral radical of the isocyanato ligand", "spins": {"NCO": "doublet", "NCO⁺": "triplet", "NCO⁻": "singlet"}, "in_ωB97M-V_eV": {"adiabatic ionisation energy": 11.67, "adiabatic electron affinity": 3.48}}], "thresholds": [{"bond dissociation energy at 0 K": "NbCl4(NCO) → NbCl4 + NCO", "eV": {"ωB97M-V": 2.97, "PBE0-D3(BJ)": 3.17, "r²SCAN-D4": 3.31, "B2GP-PLYP-D3(BJ)": 3.44, "CCSD(T)": 3.22}, "agreement": "They agree on its sign, and span 0.47 eV (16% of ωB97M-V's).", "of_which_eV": {"zero-point": -0.1, "spin–orbit": 0.0}}, {"dissociative ionisation": "e⁻ + NbCl4(NCO) → NbCl4⁺ + NCO + 2 e⁻", "eV": {"ωB97M-V": 10.89, "PBE0-D3(BJ)": 10.95, "r²SCAN-D4": 10.9, "B2GP-PLYP-D3(BJ)": 11.06, "CCSD(T)": 10.96}, "agreement": "They agree on its sign, and span 0.17 eV (2% of ωB97M-V's).", "of_which_eV": {"zero-point": -0.08, "spin–orbit": 0.0}, "dissociation_energy_of_NbCl4(NCO)⁺_into_these_in_ωB97M-V_eV": 0.85}, {"dissociative ionisation": "e⁻ + NbCl4(NCO) → NbCl4 + NCO⁺ + 2 e⁻", "eV": {"ωB97M-V": 14.64, "PBE0-D3(BJ)": 14.9, "r²SCAN-D4": 15.04, "B2GP-PLYP-D3(BJ)": 15.15, "CCSD(T)": 14.9}, "agreement": "They agree on its sign, and span 0.51 eV (3% of ωB97M-V's).", "of_which_eV": {"zero-point": -0.13, "spin–orbit": 0.0}, "dissociation_energy_of_NbCl4(NCO)⁺_into_these_in_ωB97M-V_eV": 4.6}, {"dissociative attachment": "e⁻ + NbCl4(NCO) → NbCl4⁻ + NCO", "eV": {"ωB97M-V": 0.27, "PBE0-D3(BJ)": 0.63, "r²SCAN-D4": 0.89, "B2GP-PLYP-D3(BJ)": 0.94, "CCSD(T)": 0.64}, "agreement": "They agree on its sign, and span 0.67 eV (248% of ωB97M-V's).", "of_which_eV": {"zero-point": -0.13, "spin–orbit": 0.0}, "dissociation_energy_of_NbCl4(NCO)⁻_into_these_in_ωB97M-V_eV": 3.68}, {"dissociative attachment": "e⁻ + NbCl4(NCO) → NbCl4 + NCO⁻", "eV": {"ωB97M-V": -0.51, "PBE0-D3(BJ)": -0.24, "r²SCAN-D4": -0.04, "B2GP-PLYP-D3(BJ)": -0.15, "CCSD(T)": -0.36}, "agreement": "They leave its sign open, as one is within 0.05 eV of zero, and span 0.47 eV (92% of ωB97M-V's).", "of_which_eV": {"zero-point": -0.08, "spin–orbit": 0.0}, "dissociation_energy_of_NbCl4(NCO)⁻_into_these_in_ωB97M-V_eV": 2.89}, {"ion pair": "e⁻ + NbCl4(NCO) → NbCl4⁺ + NCO⁻ + e⁻", "eV": {"ωB97M-V": 7.41, "PBE0-D3(BJ)": 7.53, "r²SCAN-D4": 7.55, "B2GP-PLYP-D3(BJ)": 7.47, "CCSD(T)": 7.38}, "agreement": "They agree on its sign, and span 0.17 eV (2% of ωB97M-V's).", "of_which_eV": {"zero-point": -0.06, "spin–orbit": 0.0}}]}], "notes": ["In ωB97M-V the lowest dissociative ionisation here is e⁻ + NbCl4(NCO) → NbCl3(NCO)⁺ + Cl + 2 e⁻, at 10.51 eV. It's the lowest in the other methods too.", "In ωB97M-V the lowest dissociative attachment here is e⁻ + NbCl4(NCO) → NbCl3(NCO) + Cl⁻, at -0.75 eV. It's the lowest in the other methods too."]}, "structures": [{"species": "NbCl4(NCO)", "spin": "singlet", "in_ωB97X-D3(BJ)": {"parts": [{"part": "Nb", "count": 1, "Hirshfeld_charge_e": 0.81}, {"part": "Cl", "count": 3, "distances_Å": {"Nb–Cl": 2.259}, "Hirshfeld_charge_e": -0.13}, {"part": "Cl", "count": 1, "distances_Å": {"Nb–Cl": 2.311}, "Hirshfeld_charge_e": -0.2}, {"part": "NCO", "count": 1, "distances_Å": {"Nb–N": 1.971}, "Hirshfeld_charge_e": -0.23}], "angles_degrees": {"Cl–Nb–Cl": [90, 91, 120], "Cl–Nb–N": [89, 90, 179]}, "zero_point_energy_eV": 0.52, "harmonic_wavenumbers_cm⁻¹": "18 25 74 76 163 163 174 239 241 342 413 434 451 452 661 662 1474 2322", "atoms_Å": "Nb 0.000 0.000 0.000; Cl -1.538 -1.445 -0.804; Cl -0.588 1.566 1.522; Cl 2.145 -0.162 -0.688; Cl -0.463 1.483 -1.712; O 0.860 -2.684 3.298; C 0.629 -1.980 2.405; N 0.389 -1.249 1.475"}}, {"species": "NbCl4(NCO)⁺", "spin": "doublet", "⟨S²⟩_in_ωB97M-V": 0.76, "starts_relaxed": {"by the learned potential": 22, "by DFT": 8}, "in_ωB97X-D3(BJ)": {"parts": [{"part": "Nb", "count": 1, "Hirshfeld_charge_e": 0.87, "Hirshfeld_spin": 0.01}, {"part": "Cl", "count": 2, "distances_Å": {"Nb–Cl": 2.409}, "Hirshfeld_charge_e": 0.07, "Hirshfeld_spin": 0.5}, {"part": "Cl", "count": 2, "distances_Å": {"Nb–Cl": 2.215}, "Hirshfeld_charge_e": -0.02, "Hirshfeld_spin": 0.0}, {"part": "NCO", "count": 1, "distances_Å": {"Nb–N": 1.855}, "Hirshfeld_charge_e": 0.04, "Hirshfeld_spin": 0.0}], "angles_degrees": {"Cl–Nb–Cl": [63, 89, 101, 142], "Cl–Nb–N": [105, 106]}, "zero_point_energy_eV": 0.524, "harmonic_wavenumbers_cm⁻¹": "20 41 44 123 133 151 199 205 256 274 392 474 476 530 633 638 1495 2366", "atoms_Å": "Nb 0.000 0.000 0.000; Cl -0.411 1.027 -2.140; Cl -0.901 1.767 0.987; Cl -0.303 -1.470 -1.880; Cl -0.707 -1.621 1.336; O 4.129 0.279 0.833; C 3.024 0.207 0.564; N 1.831 0.127 0.265"}}, {"species": "NbCl4(NCO)⁻", "spin": "doublet", "⟨S²⟩_in_ωB97M-V": 0.75, "starts_relaxed": {"by the learned potential": 22, "by DFT": 8}, "in_ωB97X-D3(BJ)": {"parts": [{"part": "Nb", "count": 1, "Hirshfeld_charge_e": 0.65, "Hirshfeld_spin": 0.8}, {"part": "Cl", "count": 2, "distances_Å": {"Nb–Cl": 2.321}, "Hirshfeld_charge_e": -0.28, "Hirshfeld_spin": 0.04}, {"part": "Cl", "count": 2, "distances_Å": {"Nb–Cl": 2.402}, "Hirshfeld_charge_e": -0.36, "Hirshfeld_spin": 0.06}, {"part": "NCO", "count": 1, "distances_Å": {"Nb–N": 2.001}, "Hirshfeld_charge_e": -0.37, "Hirshfeld_spin": 0.0}], "angles_degrees": {"Cl–Nb–Cl": [91, 113, 176], "Cl–Nb–N": [88, 123, 124]}, "zero_point_energy_eV": 0.488, "harmonic_wavenumbers_cm⁻¹": "19 28 66 88 120 131 134 145 242 291 345 365 366 418 647 659 1466 2337", "atoms_Å": "Nb 0.000 0.000 0.000; Cl -1.182 1.120 -1.654; Cl -0.410 1.779 1.560; Cl 0.571 -1.756 -1.537; Cl -1.330 -1.448 1.235; O 4.302 0.476 0.585; C 3.138 0.366 0.452; N 1.958 0.258 0.324"}}], "notes_on_the_results": {"doubts": ["ωB97M-V is 0.37 eV from CCSD(T) for e⁻ + NbCl4(NCO) → NbCl4⁻ + NCO, so the main value is unsure.", "CCSD(T) is unsure, since its triples move it by 0.76 eV for e⁻ + NbCl4(NCO) → NbCl3(NCO)⁻ + Cl (and over 0.6 eV for 1 more threshold)."]}, "run_times": ["ωB97X-D3(BJ) relaxations of a neutral species, with its vibrations, and its single points in four functionals and with spin–orbit coupling, and its ions at that structure, its Hartree–Fock orbitals and its dipole in small fields, in PySCF, 3 runs (5 to 8 atoms): 630 to 1,518 s each on 8 vCPUs (AMD EPYC, Intel Xeon).", "CCSD(T) in a quadruple-zeta basis, in PySCF, 12 runs (7 to 8 atoms): 512 to 16,494 s each on 32 vCPUs (AMD EPYC, Intel Xeon).", "search over the ions' shapes, conformers and spins, with the learned potential OrbMol-v2, 4 runs (3 to 8 atoms): 12 to 32 s each on 4 vCPUs (AMD EPYC).", "ωB97X-D3(BJ) relaxations of a cation, with its vibrations, and its single points in four functionals and with spin–orbit coupling, in PySCF, 3 runs (5 to 8 atoms): 437 to 3,624 s each on 8 vCPUs (AMD EPYC).", "ωB97X-D3(BJ) relaxations of an anion, with its vibrations, and its single points in four functionals and with spin–orbit coupling, in PySCF, 3 runs (5 to 8 atoms): 1,121 to 4,261 s each on 8 vCPUs (AMD EPYC).", "search over shapes, conformers and spins, with the learned potential OrbMol-v2 (7 atoms): 20 s on 4 vCPUs (AMD EPYC).", "ωB97X-D3(BJ) relaxations of a neutral species, with its vibrations, and its single points in four functionals and with spin–orbit coupling, and its ions at that structure, its Hartree–Fock orbitals and its dipole in small fields, in PySCF, 2 runs (1 to 3 atoms): 20 to 92 s each on 4 vCPUs (AMD EPYC).", "CCSD(T) in a quadruple-zeta basis, in PySCF, 6 runs (1 to 3 atoms): 6 to 46 s each on 4 vCPUs (AMD EPYC).", "ωB97X-D3(BJ) relaxations of a cation, with its vibrations, and its single points in four functionals and with spin–orbit coupling, in PySCF, 2 runs (1 to 3 atoms): 14 to 102 s each on 4 vCPUs (AMD EPYC).", "ωB97X-D3(BJ) relaxations of an anion, with its vibrations, and its single points in four functionals and with spin–orbit coupling, in PySCF, 2 runs (1 to 3 atoms): 13 to 67 s each on 4 vCPUs (AMD EPYC).", "CCSD(T) in a quadruple-zeta basis, in PySCF, 6 runs (5 atoms): 268 to 3,658 s each on 16 vCPUs (AMD EPYC, Intel Xeon)."]}